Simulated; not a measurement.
{"material": "amorphous SiO₂/largely crystalline HfO₂ with an oxide layer of Lu, at 3.6×10¹⁴ cations/cm²", "family": "thinner and thicker dipole layers between amorphous silica and largely crystalline hafnia", "design": {"dopant": "Lu", "codopant": null, "share": 50, "cations": 4}, "added_cations_1e14_per_cm2": {"Lu": 3.63}, "method": "Learned potentials made this structure. NEP89 quenched the two films, and PET-MAD relaxed them, and then, with every mass set to 25 u, melted the middle of the stack at 5000 K, held it at 3200 K for 4.5 ps, cooled it to 1400 K in 9 ps and then to 100 K, and relaxed it. r²SCAN at 500 eV (PAW, Γ point, dipole correction) then relaxed it for up to 12 steps, towards 0.12 eV/Å. Atoms tagged 0 stayed where the potentials put them, and those tagged 2 moved as one body. The undoped stacks' and crystalline oxides' values were calculated beforehand in the DFT code, with the same PAW files. A threshold shift is the vacuum step of a blank, which is the same stack with a layer of HfO₂, less this stack's. The blank's layer has as many cations as this one. What HSE06 adds to the blank is taken from a blank with eight. No cell was tested for whether bonds still join the silica to the hafnia.", "check_against_measurements": "At this dose the method failed its check. With La, Al and Y, mean shifts from the blank were 0.165 V off, where predicting no shift gives 0.166, though the three came out in the measured order. From the stack with no layer, which wasn't the check's zero, they were 0.05 V off. The measured values were interpolated or scaled from other doses, and the other elements and quantities are unchecked at this one. No measured shift was compared for Lu.", "limits": "There is no silicon channel, gate metal or fixed charge, and the layer was put at the interface by hand. The potentials have no explicit long-range electrostatics. PET-MAD's energies favour large dipoles more than r²SCAN's do, so it probably exaggerates differences between layers. The slab's free faces can set its gap. The melt's height is fixed by an assumed volume for each oxide, which the added thickness mostly repeats.", "note": "This is one small glass. Its step scatters from glass to glass by 0.6 to 1.2 V, depending on the layer, so only the mean of many is a prediction. A state's shares are as the DFT code divides it among the atoms, and another division would give other shares.", "zero_of_the_shifts": "The blank only adds HfO₂ to HfO₂, which should shift nothing, yet its vacuum step lies 0.21 ± 0.05 V from that of the stack with no layer, for an unknown cause. So the zero of these shifts is unsure by about that much, and those from the blank were mostly more negative than the measured ones. This layer's mean shift is negative from the blank and positive from the stack with no layer, so the calculation doesn't show which way it moves a threshold.", "threshold_shift_of_all_cells_V": {"mean": -0.047, "standard_error": 0.087, "cells": 128, "mean_from_the_stack_with_no_layer": 0.166}, "r2SCAN": {"vacuum_step_hafnia_less_silica_eV": -1.097, "slab_gap_eV": 3.751, "highest_filled_state_shares": {"Si": 0.0, "O": 0.94, "Hf": 0.06, "Lu": 0.0}, "lowest_empty_state_shares": {"Si": 0.42, "O": 0.55, "Hf": 0.0, "Lu": 0.03}, "threshold_shift_V": -0.163, "largest_force_left_eV_per_angstrom": 0.042, "dopants": {"Lu": {"effective_coordination_number": 4.8, "oxygen_bond_angstrom": 2.207, "share_of_its_oxygens_on_Si": 0.75, "share_of_its_oxygens_on_Hf": 0.38}}, "Si_O_Si_bridges": 40, "oxygens_on_one_Si": 15, "O_O_bonds": 0}, "structure_from_the_learned_potentials": {"cell_angstrom": [10.5, 10.5, 28.0], "elements": "Si O Si O O O O O O Si O O O O Si Si O Si O Si O O O O Si O Si Si O O Si O O Si Si Si O O O Si O Si O O O Si Si Si Si O O O O O O O O O O O Si Si O O Si O O Si O O O O O O O Hf Hf O O Hf O O O Hf O O Hf O Hf O O Hf O Hf O O Hf Hf O O Hf O O Hf O O O O Hf Hf Hf O O O O O Hf O Hf O O O O O O O O Hf Hf O O O Hf Hf Hf O O O O O O Hf Hf O Lu O O O Lu Lu O Lu O O", "tags": "0001010000110101000111100111100111110110010100100001100100011101111000111121211111212121212121111122121121212222111221222221121112212212122212221111111111", "positions_angstrom": [[9.522, 5.212, 6.561], [1.116, 10.161, 7.771], [8.882, 2.516, 6.554], [0.686, 7.839, 10.824], [2.77, 6.05, 5.728], [5.026, 5.702, 14.745], [8.828, 3.955, 5.777], [6.67, 3.954, 9.127], [2.35, 8.626, 5.846], [1.227, 9.735, 6.182], [10.35, 9.211, 13.077], [7.744, 4.9, 15.235], [7.623, 1.512, 6.287], [4.599, 8.322, 10.163], [9.323, 7.994, 6.5], [3.262, 4.432, 9.319], [2.025, 3.406, 5.466], [4.542, 7.228, 9.011], [2.175, 1.933, 7.516], [3.262, 0.237, 11.238], [10.029, 1.396, 13.8], [0.715, 1.87, 9.621], [3.377, 1.762, 11.729], [5.944, 7.46, 8.193], [6.15, 8.318, 6.813], [4.677, 10.048, 11.82], [7.613, 6.635, 11.428], [9.934, 8.028, 9.698], [2.834, 0.286, 9.668], [8.635, 5.38, 7.928], [1.447, 2.0, 6.059], [6.946, 9.808, 10.49], [6.298, 2.418, 11.117], [10.096, 10.364, 14.3], [6.163, 5.1, 15.681], [0.466, 3.312, 10.393], [1.71, 0.561, 5.338], [4.223, 3.168, 9.604], [6.471, 7.693, 11.826], [3.375, 7.465, 6.297], [9.518, 6.581, 5.718], [3.648, 2.615, 13.081], [7.717, 8.217, 6.393], [4.144, 5.791, 9.696], [3.365, 7.484, 7.922], [2.111, 4.739, 6.442], [1.14, 8.577, 12.284], [8.258, 4.146, 8.904], [6.875, 0.624, 7.453], [3.033, 4.495, 7.738], [9.944, 7.774, 8.007], [5.068, 2.68, 13.817], [0.186, 3.219, 11.973], [5.924, 9.937, 6.905], [8.842, 2.826, 8.152], [8.656, 1.337, 10.702], [4.935, 7.755, 5.841], [0.576, 4.932, 6.94], [10.242, 9.147, 5.812], [8.688, 7.104, 10.346], [8.314, 0.021, 9.916], [5.771, 2.669, 9.64], [5.98, 1.523, 8.445], [9.589, 9.542, 10.043], [5.716, 9.015, 11.096], [9.379, 4.042, 10.142], [8.759, 10.034, 15.146], [1.67, 0.915, 8.669], [10.326, 1.927, 6.182], [8.086, 10.448, 8.298], [1.77, 4.255, 10.014], [2.126, 7.738, 13.306], [6.394, 1.224, 16.934], [1.3, 1.025, 18.988], [1.344, 4.586, 22.657], [1.257, 10.267, 17.378], [8.349, 6.031, 21.127], [1.21, 4.826, 14.984], [10.094, 3.783, 16.848], [10.29, 7.524, 18.563], [9.775, 9.219, 17.669], [2.111, 9.931, 12.071], [6.592, 2.195, 20.651], [10.022, 2.468, 18.469], [1.337, 2.142, 22.594], [6.58, 6.098, 16.976], [3.092, 3.438, 22.233], [1.414, 6.195, 18.933], [6.594, 3.445, 22.238], [8.15, 3.679, 18.426], [4.847, 9.836, 22.654], [3.063, 2.499, 18.561], [10.09, 7.438, 20.636], [3.105, 7.422, 18.319], [6.851, 9.099, 17.449], [1.51, 8.715, 18.649], [8.302, 10.482, 17.037], [4.898, 10.174, 17.358], [6.597, 10.165, 20.84], [8.349, 9.843, 22.651], [6.442, 2.517, 18.547], [3.097, 4.909, 20.842], [2.874, 4.027, 13.057], [6.373, 7.375, 18.535], [10.093, 10.164, 20.83], [2.999, 3.47, 16.615], [3.091, 2.188, 20.646], [2.783, 6.353, 16.615], [4.847, 0.779, 21.131], [10.096, 8.692, 22.22], [1.344, 0.776, 21.119], [10.085, 2.192, 20.64], [4.716, 8.647, 18.628], [3.174, 1.022, 17.133], [8.371, 6.55, 18.866], [8.345, 2.15, 22.603], [4.847, 6.027, 21.13], [5.802, 3.642, 16.355], [3.098, 8.69, 22.224], [6.607, 7.443, 20.645], [3.1, 7.436, 20.641], [3.098, 10.161, 20.833], [4.841, 4.588, 22.662], [3.086, 9.062, 16.639], [10.222, 6.35, 16.945], [1.346, 7.395, 22.589], [4.916, 0.907, 19.02], [1.416, 4.862, 17.02], [8.6, 5.152, 17.045], [8.356, 7.399, 22.602], [6.596, 4.915, 20.848], [7.639, 5.188, 11.952], [8.344, 0.783, 21.125], [1.346, 6.022, 21.123], [4.504, 2.219, 15.697], [4.839, 2.145, 22.607], [4.769, 3.461, 18.808], [4.852, 7.396, 22.6], [8.346, 4.593, 22.658], [10.095, 4.909, 20.837], [4.764, 6.25, 19.022], [6.602, 8.693, 22.23], [10.092, 3.439, 22.229], [1.347, 9.836, 22.644], [8.223, 2.932, 11.898], [2.769, 1.722, 14.237], [10.133, 1.132, 17.004], [0.971, 10.137, 15.253], [0.951, 3.008, 13.953], [2.971, 9.815, 14.584], [1.33, 3.554, 18.668], [2.95, 5.886, 14.376], [4.751, 0.155, 15.306], [8.309, 1.085, 18.915]]}, "structure_after_r2SCAN": {"cell_angstrom": [10.5, 10.5, 28.0], "elements": "Si O Si O O O O O O Si O O O O Si Si O Si O Si O O O O Si O Si Si O O Si O O Si Si Si O O O Si O Si O O O Si Si Si Si O O O O O O O O O O O Si Si O O Si O O Si O O O O O O O Hf Hf O O Hf O O O Hf O O Hf O Hf O O Hf O Hf O O Hf Hf O O Hf O O Hf O O O O Hf Hf Hf O O O O O Hf O Hf O O O O O O O O Hf Hf O O O Hf Hf Hf O O O O O O Hf Hf O Lu O O O Lu Lu O Lu O O", "tags": "0001010000110101000111100111100111110110010100100001100100011101111000111121211111212121212121111122121121212222111221222221121112212212122212221111111111", "positions_angstrom": [[9.522, 5.212, 6.561], [1.116, 10.161, 7.771], [8.882, 2.516, 6.554], [0.597, 7.7, 10.679], [2.77, 6.05, 5.728], [4.627, 5.422, 14.402], [8.828, 3.955, 5.777], [6.67, 3.954, 9.127], [2.35, 8.626, 5.846], [1.227, 9.735, 6.182], [10.081, 9.167, 12.751], [7.3, 4.456, 14.857], [7.623, 1.512, 6.287], [4.597, 8.323, 10.152], [9.323, 7.994, 6.5], [3.249, 4.426, 9.323], [2.025, 3.406, 5.466], [4.542, 7.228, 9.011], [2.175, 1.933, 7.516], [3.183, 0.118, 11.132], [9.506, 1.319, 13.53], [0.725, 1.845, 9.627], [3.189, 1.673, 11.513], [5.944, 7.46, 8.193], [6.15, 8.318, 6.813], [4.585, 10.017, 11.807], [7.542, 6.614, 11.413], [9.824, 7.982, 9.648], [2.843, 0.166, 9.553], [8.635, 5.38, 7.928], [1.447, 2.0, 6.059], [6.905, 9.83, 10.506], [6.288, 2.375, 11.11], [9.668, 10.256, 13.971], [5.738, 4.765, 15.318], [0.432, 3.293, 10.388], [1.71, 0.561, 5.338], [4.231, 3.18, 9.6], [6.436, 7.703, 11.845], [3.375, 7.465, 6.297], [9.518, 6.581, 5.718], [3.368, 2.459, 12.896], [7.717, 8.217, 6.393], [4.114, 5.8, 9.703], [3.365, 7.484, 7.922], [2.111, 4.739, 6.442], [0.926, 8.498, 12.091], [8.258, 4.146, 8.904], [6.875, 0.624, 7.453], [3.033, 4.495, 7.738], [9.944, 7.774, 8.007], [4.778, 2.458, 13.648], [0.105, 3.104, 11.951], [5.924, 9.937, 6.905], [8.842, 2.826, 8.152], [8.652, 1.339, 10.639], [4.935, 7.755, 5.841], [0.576, 4.932, 6.94], [10.242, 9.147, 5.812], [8.557, 7.1, 10.281], [8.287, 0.004, 9.913], [5.776, 2.669, 9.64], [5.98, 1.523, 8.445], [9.542, 9.499, 10.036], [5.689, 9.02, 11.114], [9.408, 4.062, 10.109], [8.322, 9.81, 14.745], [1.67, 0.915, 8.669], [10.326, 1.927, 6.182], [8.086, 10.448, 8.298], [1.759, 4.232, 10.025], [1.813, 7.654, 13.182], [5.923, 0.93, 16.59], [0.816, 0.67, 18.616], [0.837, 4.197, 22.282], [0.744, 9.916, 17.043], [7.842, 5.642, 20.752], [0.752, 4.695, 14.695], [9.666, 3.426, 16.44], [9.775, 7.185, 18.2], [9.286, 8.868, 17.258], [1.986, 9.792, 11.904], [6.085, 1.806, 20.276], [9.524, 2.139, 18.116], [0.83, 1.753, 22.219], [6.198, 5.802, 16.558], [2.586, 3.049, 21.858], [0.904, 5.853, 18.568], [6.087, 3.056, 21.862], [7.704, 3.322, 18.068], [4.34, 9.448, 22.279], [2.525, 2.138, 18.199], [9.584, 7.049, 20.261], [2.623, 7.116, 18.007], [6.379, 8.764, 17.102], [0.986, 8.368, 18.315], [7.81, 10.153, 16.667], [4.437, 9.814, 17.039], [6.09, 9.776, 20.465], [7.843, 9.454, 22.276], [5.96, 2.19, 18.215], [2.59, 4.52, 20.467], [2.569, 3.836, 12.965], [5.9, 7.006, 18.162], [9.587, 9.775, 20.455], [2.434, 3.125, 16.242], [2.585, 1.799, 20.271], [2.373, 6.025, 16.335], [4.34, 0.39, 20.756], [9.59, 8.303, 21.845], [0.838, 0.387, 20.744], [9.579, 1.803, 20.265], [4.255, 8.286, 18.296], [2.721, 0.688, 16.757], [7.882, 6.169, 18.507], [7.838, 1.761, 22.228], [4.34, 5.638, 20.755], [5.346, 3.385, 16.122], [2.591, 8.301, 21.849], [6.1, 7.054, 20.27], [2.594, 7.047, 20.266], [2.592, 9.772, 20.458], [4.334, 4.2, 22.287], [2.583, 8.743, 16.345], [9.727, 6.015, 16.591], [0.84, 7.006, 22.214], [4.447, 0.54, 18.663], [0.95, 4.582, 16.727], [8.147, 4.78, 16.668], [7.85, 7.01, 22.227], [6.089, 4.527, 20.473], [7.596, 5.164, 11.913], [7.838, 0.394, 20.75], [0.839, 5.634, 20.748], [4.145, 1.89, 15.45], [4.333, 1.756, 22.232], [4.239, 3.067, 18.431], [4.345, 7.007, 22.225], [7.839, 4.204, 22.283], [9.589, 4.521, 20.462], [4.298, 5.885, 18.635], [6.095, 8.304, 21.855], [9.585, 3.05, 21.854], [0.841, 9.448, 22.269], [8.204, 2.8, 11.997], [2.494, 1.455, 13.964], [9.624, 0.802, 16.673], [0.536, 10.069, 14.92], [0.683, 2.747, 13.967], [2.57, 9.62, 14.321], [0.815, 3.22, 18.35], [2.539, 5.705, 14.137], [4.398, -0.198, 15.006], [7.802, 0.718, 18.544]]}, "run_times": ["melt and quench of 2 cells with the learned potential PET-MAD, 64 runs (154 atoms): 1,735 to 4,875 s each on 4 vCPUs (AMD EPYC, Intel Xeon).", "r²SCAN relaxation, 128 runs (154 atoms): 93 to 988 s each on 16 vCPUs (AMD EPYC, Intel Xeon).", "HSE06 single point, 4 runs (154 atoms): 385 to 633 s each on 16 vCPUs (AMD EPYC, Intel Xeon)."]}